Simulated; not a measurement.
{"material": "P6₃/mmc Ti₃Al(10-10) on Cmcm ZrSi₂(001)", "family": "joints between two conductors", "design": {"substrate": "ZrSi2", "film": "Ti3Al", "fit": 1}, "method": "One abrupt interface between two stoichiometric slabs in vacuum, at 0 K, with the film strained to the substrate. Indices are on the axes of each space group's standard setting. Each crystal was relaxed beforehand in r²SCAN+rVV10 in VASP. The learned potential PET-MAD ranked its faces and endings, and with D3 chose the arrangement, and but for magnetic metals and some other magnets set the film's thinning and inner displacements and each slab's far face, which DFT holds as they are. r²SCAN+rVV10 in our DFT code (PAW, 480 eV, dipole correction) relaxed up to 6 Å on each side of the interface, and the same atoms of each slab alone, for up to three pairs of endings. The values are those of the pair with the highest work of separation less the cost of its two cuts, which is the potential's less what the bare slabs gain in DFT.", "check_against_measurements": {"summary": "The works were compared with published values for 30 pairs. The 6 pairs of solid elements, whose values rest on estimated surface energies, were 0.27 J/m² off (root mean square), but the 24 of a metal on a carbide, nitride or boride, mostly measured as liquid drops and then raised by 28% (the median by which the solid metals' calculated surface energies exceed their liquids' measured surface tensions), were 1.3 J/m² too high on average, and their differences hardly beat predicting none (1.15 against 1.26 J/m²). The work functions of 41 faces, nearly all of elements, were 0.31 eV off, and 0.11 eV too low on average. Works between other compounds, and the distance, are unchecked. About a fifth of the library was added after this comparison: most of its magnets, ordered alloys and semimetals, every crystal of over 24 atoms, and those with Pr, Nd or a noble gas.", "properties": {"work of separation": {"bar": "missed, with an error in a change of 1.18 J/m², against a bar of 0.45 and 1.44 for predicting no change", "least_change_taken_as_resolved": "1.45 J/m²"}, "contact potential": {"bar": "missed, with an error in a change of 0.41 eV, against a bar of 0.30 and 0.82 for predicting no change", "least_change_taken_as_resolved": "0.45 eV"}}}, "warnings": ["Nothing tests how far the two crystals would react in time, or whether this interface could be grown. Other faces, endings or oxygen contents can give very different values."], "substrate": {"formula": "ZrSi2", "space_group": "Cmcm", "lattice_lengths_A": [3.682, 14.811, 3.664], "face": "(001)", "cells_in_the_ending": 1, "outer_planes_before_relaxing": "ZrSi₂, ZrSi₂ at 1.8 Å", "on_the_relaxed_bare_face": "each element's outermost atom lies at a depth of 0.0 Å for Si and 0.2 Å for Zr", "bare_work_function_eV": 4.43}, "film": {"formula": "Ti3Al", "space_group": "P6_3/mmc", "lattice_lengths_A": [5.74, 5.74, 4.624], "face": "(10-10)", "cells_in_the_ending": 1, "outer_planes_before_relaxing": "Ti₂, TiAl at 0.8 Å, TiAl at 2.5 Å", "on_the_relaxed_bare_face": "each element's outermost atom lies at a depth of 0.0 Å for Ti and 0.6 Å for Al", "note": "The lattice lengths are the unstrained crystal's, and the bare levels the strained film's.", "bare_work_function_eV": 3.66}, "fit": "2 cells of Ti₃Al(10-10) on 2 of ZrSi₂(001), with [1-21-3] along [100], in 54.5 Å² and 90 atoms; the film is strained by +3.8% and −1.0% in the plane and −1.3% along its normal", "values": {"work_of_separation_J_per_m2": 3.69, "shortest_distance_across_A": 2.51, "contact_potential_eV": -0.78}, "standard_errors": {}, "definitions": {"work_of_separation_J_per_m2": "The energy to part the interface into two relaxed slabs, with the film still strained.", "shortest_distance_across_A": "The shortest distance between an atom of the substrate and one of the film.", "contact_potential_eV": "The film's work function less the substrate's, on the bare faces that join."}, "search": ["the learned potential PET-MAD, with D3's dispersion, relaxed 32 placings of 2 pairs of endings, and has a work of separation of 4.16 J/m² for this one", "ZrSi₂ ends, before relaxing and in one cell of its face, in ZrSi₂, ZrSi₂ at 1.8 Å", "Ti₃Al ends, before relaxing and in one cell of its face, in Ti₂, TiAl at 0.8 Å, TiAl at 2.5 Å"], "other_endings": ["in the same DFT with Ti₃Al ending in TiAl, Ti₂ at 0.8 Å, Ti₂ at 2.5 Å, which ranks 0.24 J/m² behind: contact potential −0.11 eV and work of separation 3.39 J/m², with a bare work function of 4.32 eV for Ti₃Al and Al–Si nearest across (its joined cell's furthest atom, of Ti, moved 0.40 Å)"], "bonding": "shortest distance across 2.51 Å (Ti–Si, the film's atom first); contacts within 1.17 times their covalent radii and 0.7 Å of both atoms' shortest: Ti–Si 18.3 per nm² at 2.51–2.82 Å, Al–Zr 1.8 per nm² at 2.80 Å, Ti–Zr 3.7 per nm² at 2.81–2.83 Å", "structure": {"cell_A": [[-7.364, 0.0, 0.0], [1.841, -7.406, 0.0], [0.0, 0.0, 40.32]], "symbols": "Zr Si Si Zr Si Si Zr Si Si Zr Si Si Zr Si Si Zr Si Si Zr Si Si Zr Si Si Zr Si Si Zr Si Si Zr Si Si Zr Si Si Zr Si Si Zr Si Si Ti Ti Al Ti Ti Al Ti Ti Ti Ti Al Ti Ti Al Ti Ti Ti Ti Al Ti Ti Al Ti Ti Ti Ti Al Ti Ti Al Ti Ti Ti Ti Al Ti Ti Al Ti Ti Ti Ti Al Ti Ti Al Ti Ti", "substrate_atoms": 42, "positions_from_the_learned_potential_A": [[-5.52, -5.86, 7.47], [-5.52, -0.52, 7.22], [0.0, -3.79, 7.53], [0.0, -1.54, 9.14], [0.0, -6.68, 9.22], [-5.52, -3.7, 9.18], [-5.52, -5.84, 11.06], [-5.52, -0.8, 11.04], [0.0, -3.69, 11.08], [-0.0, -1.57, 12.87], [0.0, -6.64, 12.87], [-5.52, -3.7, 12.87], [-5.52, -5.85, 14.7], [-5.52, -0.8, 14.69], [-0.0, -3.71, 14.69], [-0.03, -1.58, 16.5], [-0.03, -6.7, 16.54], [-5.5, -3.68, 16.48], [-5.48, -5.88, 18.15], [-5.63, -0.71, 18.43], [0.14, -3.74, 18.24], [-1.84, -5.86, 7.47], [-1.84, -0.52, 7.22], [-3.68, -3.79, 7.53], [-3.68, -1.54, 9.14], [-3.68, -6.68, 9.22], [-1.84, -3.7, 9.18], [-1.84, -5.84, 11.06], [-1.84, -0.8, 11.04], [-3.68, -3.69, 11.08], [-3.68, -1.57, 12.87], [-3.68, -6.64, 12.87], [-1.84, -3.7, 12.87], [-1.84, -5.84, 14.69], [-1.86, -0.78, 14.69], [-3.66, -3.7, 14.69], [-3.68, -1.54, 16.57], [-3.64, -6.68, 16.5], [-1.86, -3.71, 16.63], [-1.86, -5.9, 18.37], [-1.78, -0.65, 18.55], [-3.76, -3.66, 18.41], [-2.93, -4.97, 33.1], [-5.34, -3.08, 33.09], [-5.52, -5.87, 32.48], [-5.06, -0.32, 32.41], [-4.13, -4.02, 30.8], [-6.44, -2.17, 30.76], [-4.35, -6.84, 30.04], [0.68, -4.9, 30.03], [-5.31, -3.04, 28.31], [-2.96, -4.99, 28.31], [-5.06, -0.32, 27.53], [-5.52, -5.87, 27.55], [-6.44, -2.17, 25.88], [-4.14, -4.02, 25.9], [0.72, -4.99, 25.12], [-4.39, -6.75, 25.12], [-3.04, -4.92, 23.45], [-5.26, -3.17, 23.37], [-5.53, -5.86, 22.71], [-4.96, -0.41, 22.7], [-4.03, -4.12, 20.9], [-6.4, -2.2, 20.95], [-4.33, -6.9, 20.57], [0.63, -4.89, 20.45], [-0.17, -1.27, 33.1], [-0.73, -6.78, 33.09], [-2.76, -2.17, 32.48], [-0.45, -4.02, 32.41], [-1.37, -0.32, 30.8], [-1.83, -5.87, 30.76], [-1.58, -3.14, 30.04], [-3.92, -1.2, 30.03], [-0.71, -6.75, 28.31], [-0.2, -1.29, 28.31], [-0.45, -4.02, 27.53], [-2.75, -2.17, 27.55], [-1.84, -5.87, 25.88], [-1.37, -0.32, 25.9], [-3.88, -1.29, 25.12], [-1.63, -3.05, 25.12], [-0.21, -1.19, 23.37], [-0.63, -6.85, 23.45], [-2.74, -2.2, 22.58], [-0.52, -3.95, 22.67], [-1.46, -0.25, 21.0], [-1.84, -5.88, 21.16], [-1.58, -2.98, 19.98], [-3.84, -1.32, 20.08]], "relaxed_positions_A": [[-5.52, -5.86, 7.47], [-5.52, -0.52, 7.22], [0.0, -3.79, 7.53], [0.0, -1.54, 9.14], [0.0, -6.68, 9.22], [-5.52, -3.7, 9.18], [-5.52, -5.84, 11.06], [-5.52, -0.8, 11.04], [0.0, -3.69, 11.08], [0.0, -1.57, 12.87], [0.0, -6.64, 12.87], [-5.52, -3.7, 12.87], [-5.52, -5.87, 14.7], [-5.51, -0.78, 14.71], [-0.0, -3.7, 14.72], [-0.02, -1.55, 16.53], [-0.02, -6.7, 16.57], [-5.49, -3.67, 16.53], [-5.47, -5.88, 18.18], [-5.61, -0.69, 18.42], [0.09, -3.76, 18.24], [-1.84, -5.86, 7.47], [-1.84, -0.52, 7.22], [-3.68, -3.79, 7.53], [-3.68, -1.54, 9.14], [-3.68, -6.68, 9.22], [-1.84, -3.7, 9.18], [-1.84, -5.84, 11.06], [-1.84, -0.8, 11.04], [-3.68, -3.69, 11.08], [-3.68, -1.57, 12.87], [-3.68, -6.64, 12.87], [-1.84, -3.7, 12.87], [-1.84, -5.86, 14.69], [-1.85, -0.77, 14.71], [-3.67, -3.69, 14.71], [-3.67, -1.53, 16.6], [-3.64, -6.67, 16.51], [-1.86, -3.72, 16.64], [-1.86, -5.88, 18.4], [-1.77, -0.6, 18.62], [-3.75, -3.66, 18.46], [-2.94, -4.99, 33.18], [-5.35, -3.09, 33.18], [-5.53, -5.89, 32.57], [-5.07, -0.34, 32.49], [-4.14, -4.04, 30.89], [-6.45, -2.19, 30.85], [-4.36, -6.86, 30.12], [0.67, -4.92, 30.12], [-5.32, -3.06, 28.39], [-2.97, -5.01, 28.4], [-5.07, -0.33, 27.62], [-5.53, -5.89, 27.64], [-6.45, -2.18, 25.96], [-4.15, -4.04, 25.98], [0.71, -5.01, 25.21], [-4.4, -6.77, 25.21], [-3.05, -4.93, 23.54], [-5.28, -3.18, 23.46], [-5.54, -5.87, 22.76], [-4.98, -0.39, 22.78], [-4.02, -4.14, 20.98], [-6.4, -2.21, 21.09], [-4.38, -6.94, 20.57], [0.64, -4.88, 20.48], [-0.18, -1.28, 33.18], [-0.74, -6.79, 33.18], [-2.77, -2.19, 32.57], [-0.46, -4.04, 32.49], [-1.38, -0.33, 30.89], [-1.84, -5.89, 30.85], [-1.59, -3.15, 30.12], [-3.93, -1.22, 30.12], [-0.72, -6.76, 28.39], [-0.21, -1.31, 28.4], [-0.46, -4.04, 27.62], [-2.76, -2.18, 27.64], [-1.85, -5.89, 25.96], [-1.38, -0.33, 25.98], [-3.89, -1.31, 25.21], [-1.64, -3.06, 25.21], [-0.24, -1.2, 23.46], [-0.65, -6.85, 23.54], [-2.76, -2.21, 22.65], [-0.54, -3.98, 22.74], [-1.53, -0.22, 21.1], [-1.87, -5.9, 21.2], [-1.54, -2.91, 20.05], [-3.89, -1.38, 20.12]], "largest_force_eV_per_A": 0.035}, "run_times": ["structure search with the learned potential PET-MAD and D3 (90 atoms): 211 s on 16 vCPUs (AMD EPYC).", "r²SCAN+rVV10 relaxation of a slab in our DFT code, 5 runs (42 to 90 atoms): 20 to 101 s each on 16 vCPUs (AMD EPYC, Intel Xeon).", "r²SCAN+rVV10 single point of a slab in our DFT code, 5 runs (42 to 90 atoms): 45 to 185 s each on 16 vCPUs (AMD EPYC, Intel Xeon)."]}